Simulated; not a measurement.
{"formula": "NaNO", "space_group": "P2_1/c", "property": "point defect", "of": {"defect": "C on O's site", "site": ["O", "4e", 0.2704, 0.5495, 0.1783]}, "method": {"name": "HSE06 supercell at one k-point, with the atoms held where r²SCAN left them after a search in PBEsol, and corrected for its size", "program": "VASP 6.6.1, with our DFT code for the band gap and the permittivities, and pydefect 0.10.1 for the correction"}, "notes": ["Only the nearest neighbours are listed, so longer bonds may be left out.", "The remaining notes are on the crystal's structure and ground state.", "The gap in r²SCAN is typically 20 to 30% too narrow, by our tests."], "caution": "Some of these results are doubtful; see the notes after them.", "values": {"host_band_gap_eV": 4.89, "stable_charges": [2, 1, 0, -1], "transition_levels": [{"charges": "+2/+1", "above_valence_band_eV": 0.57, "below_conduction_band_eV": 4.33}, {"charges": "+1/0", "above_valence_band_eV": 1.48, "below_conduction_band_eV": 3.41}, {"charges": "0/-1", "above_valence_band_eV": 3.99, "below_conduction_band_eV": 0.91}]}, "structure": {"cell": {"a": 5.087, "b": 9.138, "c": 6.034, "beta": 98.73}, "sites": [["Na", "4e", 0.1808, 0.0644, 0.2811], ["Na", "4e", 0.2886, 0.7487, 0.9356], ["N", "4e", 0.2837, 0.1715, 0.8435], ["N", "4e", 0.4043, 0.0716, 0.7528], ["O", "4e", 0.0271, 0.1526, 0.8626], ["O", "4e", 0.2704, 0.5495, 0.1783]], "relaxed_in": "r²SCAN", "starting_structure": "a calculated one from the Open Quantum Materials Database"}, "ground_state": {"method": "r²SCAN", "program": "our DFT code", "energy_above_hull_meV_per_atom": 72, "magnetic_order": "none"}, "notes_on_the_results": {"notes": ["Charges from +2 to −2 were calculated, in a supercell of 96 atoms whose images lie 11.0 Å apart. There, at one mean-value k-point, away from Γ, VASP relaxed 17 defect structures with PBEsol, and then, with r²SCAN, the best at each charge that the defect held. A relaxation stops, often at its first step in the second functional, once it is predicted to gain under 4 meV more in the first or 8 meV in the second, and that gain is counted. One that runs out of steps may have up to 50 meV left. The size correction (after Kumagai and Oba) uses a static permittivity of 5.4 to 9.2 by axis. Of two sites it is on the one that is lowest at a charge of −2, by 0.15 eV in PBEsol. Its other charges were started only there, and on another site its levels may differ.", "VASP then ran HSE06 on five of the defect's structures and on the perfect cell, with the atoms held. Those are the states that were stable in r²SCAN or might become so, and the hybrid hasn't tested any other charge. The valence-band top is the perfect cell's highest level, moved by r²SCAN's step from its k-point to the true top, and the gap of 4.9 eV is HSE06's by our DFT code.", "As the Fermi level rises through the gap, the defect's charge goes from +2 to +1, then 0, then −1. (+2/+1) lies 0.57 eV above the valence-band top and 4.33 eV below the conduction-band bottom. (+1/0) lies 1.48 eV above the valence-band top and 3.41 eV below the conduction-band bottom. (0/−1) lies 3.99 eV above the valence-band top and 0.91 eV below the conduction-band bottom.", "Counting from the valence-band top, the study from r²SCAN's energies, in the same gap, has (+2/+1) at 0.30 eV; (+1/0) at 1.34 eV; (0/−1) at 3.77 eV.", "At a charge of −1, with one unpaired electron and 73% of the atoms' spin on one C, it has 1 N at 1.29 Å, where O had 1 N at 1.34 Å. At a charge of 0, it has 1 N at 1.20 Å, where O had 1 N at 1.34 Å, and lies 0.4 Å off the site. At a charge of +1, with one unpaired electron and 74% of the atoms' spin on one N and one O, it has 1 N at 1.18 Å, where O had 1 N at 1.34 Å, and lies 0.4 Å off the site. At a charge of +2, it has 2 N at 1.36 to 1.41 Å and 1 O at 1.42 Å, where O had 1 N at 1.34 Å, and lies 1.7 Å off the site, and one O atom has moved 1.0 Å off its site.", "At a charge of +2, HSE06 leaves a force of 1.8 eV/Å, net of any in the perfect cell, on an atom, so that state might gain up to some tenths of an eV by relaxing.", "Not every starting structure settled in the search for a distortion that traps a hole at a charge of −2, so a lower state at a charge of −1 may have been missed.", "In the study in r²SCAN, the last hole at a charge of +2 is bound hardly more deeply, if at all, than one that traps itself in the perfect crystal, which gains 1.04 eV with its self-interaction avoided. So it may belong or pass to the host, and that charge may not be stable. In the study in r²SCAN, the last electron at a charge of −1 is bound hardly more deeply, if at all, than one that traps itself in the perfect crystal, which gains 1.50 eV with its self-interaction avoided. So it may belong or pass to the host, and that charge may not be stable. HSE06 often makes so wide a gap too narrow, by a few tenths of an eV or, in the widest, by over 2 eV, so levels may lie further from one edge or both than is given, and one just inside the true gap may be missed."], "on_the_method": {"known_error": "Only two deep acceptors' levels were checked, which were 0.06 and 0.13 eV deeper than measured."}}, "run_times": {"this_property": ["Our DFT code, r²SCAN single point (24 atoms, 40 k-points): 12 s on 4 vCPUs (AMD EPYC).", "Our DFT code, HSE06 single point with band energies (24 atoms, 24 k-points, bands at 2 k-points): 62 s on 16 vCPUs (AMD EPYC).", "Our DFT code, r²SCAN single point with band energies (24 atoms, 84 k-points, bands at 4 k-points): 8 s on 16 vCPUs (AMD EPYC).", "Our DFT code, r²SCAN DFPT Γ-point phonons, permittivity and Born charges with their ground state (24 atoms, 40 k-points, further k-points of its own for the field's response): 38 s on 16 vCPUs (AMD EPYC).", "pydefect, finite-size charge corrections, 39 runs: 2 to 5 s each on 4 vCPUs, summing to 1.7 min.", "Its runs, timed or not, include those on the perfect crystal, and the semilocal search for the defect's structures."]}}